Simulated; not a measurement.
{"formula": "NiCr5S8", "space_group": "P-1", "property": "relaxed structure and formation energy", "method": {"name": "r²SCAN", "program": "dft", "known_error": "On magnetic metals in our tests, it missed measured formation enthalpies by 0.08 eV per atom and volumes by 2% on average. Its competing phases and elements may have used any of our builds. Put on one zero, their energies agreed within 0.13 meV per atom in nine of ten, but about one magnetic run in fifty ended in another state."}, "notes": ["A learned potential took the relaxation's first steps, and DFT finished it. No distortion of lower symmetry was looked for, except any that an order of spins or orbitals brings, so the crystal may be unstable against one.", "The hull is built from a list of measured and predicted phases of these elements, in the same method. Most of those were relaxed by a learned potential and then loosely by DFT, which in a few left the potential's cell as it was.", "In our tests the cohesive energies of 22 transition metals missed by 0.4 eV per atom on average, and a compound carries its elements' errors in proportion.", "The states at the Fermi level are averaged over about 0.1 eV.", "A label such as Cr1 counts that element's sites, in the structure's order.", "The relaxed crystal is itself among the listed phases, one from the Materials Project.", "Without a U, r²SCAN can turn an insulating sulfide or selenide with moments into a metal, as r²SCAN did GaV₄S₈ in our tests, though most such metals had no gap in HSE06 either.", "r²SCAN can give a metal moments that are too large, or that the real one lacks, and can choose the wrong order.", "r²SCAN's large moments on Cr made several metals' volumes over 5% too large in our tests."], "caution": "Some of these results are doubtful; see the notes after them.", "structure": {"cell": {"a": 6.543, "b": 6.64, "c": 6.909, "alpha": 104.99, "beta": 105.44, "gamma": 116.29}, "sites": [["Ni", "1a", 0, 0, 0], ["Cr", "1b", 0, 0, 0.5], ["Cr", "2i", 0.2461, 0.7236, 0.9949], ["Cr", "2i", 0.2527, 0.7203, 0.4908], ["S", "2i", 0.1976, 0.4466, 0.16], ["S", "2i", 0.1963, 0.4496, 0.6632], ["S", "2i", 0.2901, 0.022, 0.8264], ["S", "2i", 0.2871, 0.0242, 0.3289]], "relaxed_in": "r²SCAN", "before_relaxation": {"source": "a calculated one from the Materials Project", "space_group": "P-1", "cell": {"a": 6.41, "b": 6.605, "c": 6.748, "alpha": 105.61, "beta": 105.4, "gamma": 116.13}, "sites": [["Ni", "1a", 0, 0, 0], ["Cr", "1b", 0, 0, 0.5], ["Cr", "2i", 0.2329, 0.7084, 0.9767], ["Cr", "2i", 0.2358, 0.7201, 0.4774], ["S", "2i", 0.2081, 0.4447, 0.1557], ["S", "2i", 0.2149, 0.4486, 0.6547], ["S", "2i", 0.2929, 0.0242, 0.8285], ["S", "2i", 0.2936, 0.0223, 0.3274]]}}, "values": {"formation_energy_eV_per_atom": -0.958, "energy_above_hull_meV_per_atom": 13, "cohesive_energy_eV_per_atom": 4.22, "band_gap_eV": 0.0, "states_at_fermi_level_per_eV_per_atom": 0.21, "unenhanced_sommerfeld_coefficient_mJ_per_K2_per_mol_of_atoms": 0.51, "density_g_per_cm3": 4.09, "volume_Å3_per_atom": 16.68, "magnetic_order": "ferrimagnetic", "kind_of_order_is_decided_in_this_method": false, "net_moment_μB_per_formula_unit": 14.0, "dimensions_of_bonding": 3, "is_polar": false, "nearest_neighbours_Å": {"Cr–S": 2.34, "Ni–S": 2.42}, "neighbours": {"Ni": "6 S (2 at 2.42, 2 at 2.45 and 2 at 2.47 Å) and 2 Cr at 2.93 Å [NiS₆ octahedron]", "Cr1": "6 S (2 at 2.43, 2 at 2.44 and 2 at 2.45 Å) and 2 Cr at 2.98 Å [CrS₆ octahedron]", "Cr2": "6 S at 2.35 to 2.50 Å and 1 Ni at 2.93 Å [CrS₆ octahedron, angles 84 to 97°]", "Cr3": "6 S at 2.34 to 2.51 Å and 1 Cr at 2.98 Å [CrS₆ octahedron, angles 85 to 98°]", "S1": "3 Cr (1 at 2.34, 1 at 2.35 and 1 at 2.38 Å) and 1 Ni at 2.42 Å", "S2": "4 Cr at 2.35 to 2.43 Å", "S3 and S4": "4 Cr at 2.43 to 2.51 Å and 1 Ni at 2.45 to 2.47 Å"}, "lowest_mixture_of_other_formulas": [{"formula": "Cr2S3", "space_group": "R-3", "share_of_atoms": 0.893, "formation_energy_eV_per_atom": -1.044, "structure_is_from": "the Materials Project"}, {"formula": "Ni3S2", "space_group": "R32", "share_of_atoms": 0.089, "formation_energy_eV_per_atom": -0.432, "structure_is_from": "the Materials Project"}, {"formula": "Ni", "share_of_atoms": 0.018}], "energy_above_that_mixture_meV_per_atom": 13}, "notes_on_the_results": {"notes": ["Through its 6 S, Ni shares faces with 2 Cr, edges with 2 Cr, and corners with 12 Cr. Through its 6 S, Cr1 shares faces with 2 Cr, edges with 2 Ni, and corners with 12 Cr (Cr–S–Cr 128 to 133°). Through its 6 S, Cr2 shares a face with 1 Ni, edges with 6 Cr, and corners with 2 Ni and 4 Cr (Cr–S–Cr 128 to 133°). Through its 6 S, Cr3 shares a face with 1 Cr, edges with 6 Cr, and corners with 4 Ni and 2 Cr (Cr–S–Cr 128 to 130°).", "The formation energy is relative to ferromagnetic fcc Ni, antiferromagnetic bcc Cr and orthorhombic S₈.", "Another structure of this formula, one from the Materials Project in space group P2/m, is level with the crystal, and has nearly the same volume.", "The magnetic order is undecided, since the lowest states are too close to rank with confidence."]}, "run_times": {"relaxation_and_ground_state": ["The learned potential PET-OMat, first guess at the structure, which DFT may not use (14 atoms): 8 s on 4 vCPUs (Intel Xeon).", "r²SCAN single point, 54 runs (spin-polarised): from 12 s (14 atoms, 4×4×4 k-mesh) to 1.8 min (14 atoms, 392 k-points) on 16 vCPUs, summing to 30 min.", "r²SCAN relaxation, with its SCF unconverged (14 atoms, 6×6×6 k-mesh, spin-polarised, 2 steps): 5.5 min on 16 vCPUs (AMD EPYC).", "r²SCAN relaxation (14 atoms, 6×6×6 k-mesh, spin-polarised, 9 steps): 15 min on 32 vCPUs (AMD EPYC).", "r²SCAN relaxation, 6 runs (spin-polarised): from 46 s (14 atoms, 6×6×6 k-mesh, 6 steps) to 71 s (28 atoms, 90 k-points, 6 steps) on 16 vCPUs (AMD EPYC), summing to 6.1 min.", "r²SCAN single point with band energies, 3 runs (14 atoms, 448 k-points, spin-polarised): from 56 s (bands at 14 k-points) to 72 s (bands at 252 k-points) on 16 vCPUs (AMD EPYC), summing to 3.3 min.", "Together these used 20 vCPU-hours."]}}